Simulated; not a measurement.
{"formula": "LiBeP", "space_group": "P4/nmm", "property": "point defect", "of": {"defect": "Li on Be's site"}, "method": {"name": "HSE06 supercell at one k-point, with the atoms held where r²SCAN left them after a search in PBEsol, and corrected for its size", "program": "VASP 6.6.1, with our DFT code for the band gap and the permittivities, and pydefect 0.10.1 for the correction"}, "notes": ["Charges from +1 to −1 were calculated, in a supercell of 60 atoms whose images lie 10.1 Å apart. There, at one mean-value k-point, away from Γ, VASP relaxed seven defect structures with PBEsol, and then, with r²SCAN, the best at each charge that the defect held. A relaxation stops, often at its first step in the second functional, once it is predicted to gain under 4 meV more in the first or 8 meV in the second, and that gain is counted. One that runs out of steps may have up to 50 meV left. The size correction (after Kumagai and Oba) uses a static permittivity of 10.9 to 16.4 by axis.", "Only the nearest neighbours are listed, so longer bonds may be left out.", "A shallow level's depth isn't the hybrid's own, since the model takes its mass and permittivity from the study in r²SCAN.", "The remaining notes are on the crystal's structure and ground state.", "The gap in r²SCAN is typically 20 to 30% too narrow, by our tests."], "caution": "Some of these results are doubtful; see the notes after them.", "structure": {"origin_choice": 2, "cell": {"a": 3.608, "c": 6.003}, "sites": [["Li", "2c", 0.25, 0.25, 0.3535], ["Be", "2a", 0.75, 0.25, 0], ["P", "2c", 0.25, 0.25, 0.783]], "relaxed_in": "r²SCAN", "starting_structure": "a measured one from the Crystallography Open Database"}, "values": {"host_band_gap_eV": 1.77, "stable_charges": [0, -1], "transition_levels": [{"charges": "0/-1", "above_valence_band_eV": 0.03, "below_conduction_band_eV": 1.74, "kind": "shallow acceptor"}]}, "ground_state": {"method": "r²SCAN", "program": "our DFT code", "energy_above_hull_meV_per_atom": 0, "magnetic_order": "none"}, "notes_on_the_results": {"notes": ["VASP then ran HSE06 on two of the defect's structures and on the perfect cell, with the atoms held. Those are the states that were stable in r²SCAN or might become so, and the hybrid hasn't tested any other charge. The valence-band top is the perfect cell's highest level, moved by r²SCAN's step from its k-point to the true top, and the gap of 1.8 eV is HSE06's by our DFT code.", "As the Fermi level rises through the gap, the defect's charge goes from 0 to −1. (0/−1) is shallow: no deeper state of its hole was found, and a hydrogen-like model with a calculated band mass of 0.38 free-electron masses binds it by roughly 0.025 eV. No positive state was found to be stable in the gap.", "Counting from the valence-band top, the study from r²SCAN's energies, in the same gap, has (0/−1) shallow, about 0.025 eV from the valence-band top by a hydrogen-like model.", "At a charge of −1, it has 4 P at 2.33 Å, 4 Be at 2.54 Å and 4 Li at 2.73 Å, where Be had 4 P at 2.23 Å, 4 Be at 2.55 Å and 4 Li at 2.79 Å.", "In HSE06 some of the charge is in a band at a charge of 0, so that state is left out.", "These further numbers aren't settled. A state at a charge of 0 isn't counted, since some of the charge is in a band. If it is counted, then by HSE06's own states, at 0 and −1, (0/−1) lies 0.25 eV above the valence-band top. The energy of so spread a hole depends on the cell. At its one k-point, the perfect crystal's highest filled level lies 0.13 eV below the valence-band top, and the hole gains up to 0.17 eV by exchange with itself."], "on_the_method": {"known_error": "This sort of defect wasn't checked systematically, but donors' levels deeper than 0.1 eV were 0.3 eV from measured ones on average, and anion vacancies' 0.5 eV."}}, "run_times": {"this_property": ["Our DFT code, r²SCAN single point (6 atoms, 128 k-points): 7 s on 4 vCPUs (Intel Xeon Platinum 8259CL).", "Our DFT code, HSE06 single point with band energies (6 atoms, 128 k-points, bands at 3 k-points): 17 s on 16 vCPUs (AMD EPYC).", "Our DFT code, r²SCAN single point with band energies (6 atoms, 216 k-points, bands at 4 k-points): 5 s on 4 vCPUs (AMD EPYC).", "Our DFT code, r²SCAN DFPT Γ-point phonons, permittivity and Born charges with their ground state (6 atoms, 192 k-points, 600-point k-mesh for the density and further k-points of its own for the field's response): 35 s on 4 vCPUs (AMD EPYC).", "pydefect, finite-size charge corrections, 7 runs: 2 s each on 4 vCPUs, summing to 14 s.", "Its runs, timed or not, include those on the perfect crystal, and the semilocal search for the defect's structures."]}}